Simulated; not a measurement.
{"formula": "CaFeF4", "space_group": "C2/c", "property": "lattice thermal conductivity", "of": {"temperature_K": 300}, "method": {"name": "the phonons' Boltzmann equation with three-phonon, four-phonon and isotope scattering but none by spins, and wave-like tunnelling between branches, on forces from r²SCAN+U", "program": "The DFT code, phono3py 4.13 and FourPhonon 1.3, with our own scripts for the force constants", "known_error": "In our test of r²SCAN near 300 K on 7 crystals with such strongly damped phonons, it was typically a factor of 1.4 from the measured value, and mostly too low. None of those was a metal or a magnet, or held hydrogen."}, "notes": ["The crystal is taken as perfectly ordered, and any mixing of its elements on one kind of site, as in a solid solution, would usually lower the conductivity, and greatly if their masses differ widely.", "The conductivity is a mean over directions, for the perfect lattice as it is at 0 K, whether or not that survives to this temperature.", "The force constants were fitted to the forces in 118 randomly displaced supercells, with Born charges found by perturbation theory with PBEsol+U, on the crystal as relaxed in that, with a U of 3.5 eV on Fe.", "The forces are those of the ferromagnetic state that was calculated, at 0 K. Heat that the spins carry is left out, and so is their scattering of phonons. That scattering would lower the lattice's part, above all where the spins are disordered. In our test at 300 K, MnF₂, MnO and MnTe, and NiO and Fe₂O₃ with a U, came out at 0.7 to 1.4 times their measured conductivities, but Cr₂O₃ at 3.4 times.", "The strongest bonds set the cubic forces' share, which says little of a loosely held atom.", "The carriers' medians are weighted by the heat that each mode carries, and that of the free path needn't be the product of the other two. These medians follow whichever modes still carry the heat, so more scattering can raise them.", "Branches are counted from the lowest at each wavevector.", "The phonons' mesh has 770 wavevectors, and a listed mode's share of the heat is that of all its equivalent wavevectors together. The modes nearest Γ also stand for the longer waves that the mesh misses, so their shares, and those of the lowest frequencies, depend on the mesh.", "Tunnelling between branches is in the conductivity, and is left out of the shares of the heat and of the medians.", "An element's sites are numbered in the order in which the structure lists them.", "The heat capacity and the diffusivity too are the vibrations' alone.", "Wavevectors q are in the reciprocal axes of the conventional cell.", "The remaining notes are on the crystal's structure and ground state.", "In our tests on five chlorides and bromides, the gap in r²SCAN with a U was up to 1.5 eV too narrow. We have tested no fluoride, whose gap may be several eV too narrow.", "r²SCAN+U can choose the wrong magnetic order, or give one to a crystal that really has none."], "caution": "Some of these results are doubtful; see the notes after them.", "structure": {"cell": {"a": 7.111, "b": 10.948, "c": 5.28, "beta": 131.45}, "sites": [["Ca", "4e", 0, 0.1332, 0.25], ["Fe", "4e", 0, 0.5966, 0.25], ["F", "8f", 0.1552, 0.2866, 0.6422], ["F", "8f", 0.2468, 0.4721, 0.2341]], "relaxed_in": "r²SCAN+U (U = 2.5 eV on Fe)", "starting_structure": "a calculated one from the Alexandria database"}, "values": {"conductivity_W_per_m_K": 2.9, "conductivity_by_axis_W_per_m_K": {"a": 3.2, "b": 2.4, "c": 3.0}, "isotopically_pure_conductivity_W_per_m_K": 2.9, "conductivity_in_100_nm_grains_W_per_m_K": 2.5, "conductivity_by_axis_within_one_100_nm_grain_W_per_m_K": {"a": 2.8, "b": 2.1, "c": 2.5}, "frequency_below_which_heat_is_carried_in_100_nm_grains_cm-1": {"50%": 80, "90%": 251}, "percent_of_heat_by_the_lowest_three_branches_in_100_nm_grains": 62, "lattice_thermal_diffusivity_mm2_per_s": 1.0, "isochoric_heat_capacity_MJ_per_m3_K": 2.81, "heat_carriers": {"median_free_path_nm": 9.3, "median_speed_km_per_s": 2.7, "median_lifetime_ps": 3.1, "percent_of_heat_capacity_that_carries_half_the_heat": 1.1}, "frequency_below_which_heat_is_carried_cm-1": {"50%": 68, "90%": 231}, "percent_of_heat_by_frequency_cm-1": {"0 to 50": 34, "50 to 100": 33, "100 to 150": 10, "150 to 200": 9, "200 to 250": 5, "250 to 300": 4, "over 300": 4}, "percent_of_heat_by_branch": {"1": 19, "2": 30, "3": 20, "4": 2, "5": 2, "6": 2, "7 to 36": 26}, "modes_that_carry_the_most_heat": [{"branch": 2, "at": "q = (0, 0, 1/11)", "equivalent_wavevectors": 2, "frequency_cm-1": 26, "speed_km_per_s": 3.3, "lifetime_ps": 41, "percent_of_heat": 2.9}, {"branch": 2, "at": "q = (1/7, 0, −1/11)", "equivalent_wavevectors": 2, "frequency_cm-1": 23, "speed_km_per_s": 3.3, "lifetime_ps": 39, "percent_of_heat": 2.4}, {"branch": 3, "at": "q = (0, 1/5, 0)", "equivalent_wavevectors": 2, "frequency_cm-1": 34, "speed_km_per_s": 5.5, "lifetime_ps": 17, "percent_of_heat": 2.4}, {"branch": 3, "at": "q = (0, 0, 1/11)", "equivalent_wavevectors": 2, "frequency_cm-1": 44, "speed_km_per_s": 5.4, "lifetime_ps": 13, "percent_of_heat": 2.3}, {"branch": 3, "at": "q = (1/7, 0, 0)", "equivalent_wavevectors": 2, "frequency_cm-1": 53, "speed_km_per_s": 5.7, "lifetime_ps": 11, "percent_of_heat": 2.1}, {"branch": 2, "at": "q = (1/7, 1/5, −1/11)", "equivalent_wavevectors": 4, "frequency_cm-1": 30, "speed_km_per_s": 3.1, "lifetime_ps": 22, "percent_of_heat": 2.0}, {"branch": 3, "at": "q = (1/7, 0, −1/11)", "equivalent_wavevectors": 2, "frequency_cm-1": 43, "speed_km_per_s": 6.1, "lifetime_ps": 9.4, "percent_of_heat": 1.9}, {"branch": 1, "at": "q = (0, 1/5, 1/11)", "equivalent_wavevectors": 4, "frequency_cm-1": 30, "speed_km_per_s": 3.0, "lifetime_ps": 18, "percent_of_heat": 1.6}], "heat_capacity_weighted_anharmonic_linewidth_percent_of_frequency": 4.6, "cubic_forces_at_classical_thermal_displacements_percent_of_harmonic": 22, "four_phonon_percent_of_heat_carrying_phonons_scattering": 10, "tunnelling_percent_of_conductivity": 20}, "ground_state": {"method": "r²SCAN+U", "program": "dft", "energy_above_hull_meV_per_atom": 24, "magnetic_order": "ferromagnetic", "kind_of_order_is_decided_in_this_method": false}, "notes_on_the_results": {"notes": ["The conductivity would be 9% higher without four-phonon scattering, and unchanged in the relaxation-time approximation.", "Our own correction for the longest sound waves, which phono3py's mesh samples poorly, gives 10% of the conductivity.", "The grains' walls are taken to scatter every phonon. The conductivity in grains includes 0.59 W/(m K) of tunnelling, which was calculated again with the walls' scattering added to the modes' widths. The values by axis within one grain include tunnelling.", "Tunnelling isn't calculated again for the mean values without four-phonon scattering and with one isotope of each element, but is held at 0.59 W/(m K).", "By the fitted force constants, the lowest optical mode at Γ is 100 cm⁻¹, with 82% of its kinetic energy on F (73% on F1) and 17% on Fe; and the lowest mode of the waves that double the cell, at q = (1/2, 1/2, 1/2), is 62 cm⁻¹, with 50% of its kinetic energy on F (28% on F1 and 22% on F2), 39% on Fe and 11% on Ca. A mode can be low because its atoms are heavy, so these shares needn't show which atom is held most loosely.", "At 300 K its phonons are strongly damped. Heat then also shifts their frequencies, which is left out, and can change the value by a third or more.", "A separate calculation of its harmonic spectrum, by frozen waves, found no imaginary mode at its own wavevectors.", "The remaining notes are on the crystal's structure and ground state.", "The magnetic order is undecided, since the lowest states are too close to rank with confidence."]}, "run_times": {"this_property": ["Drawing of randomly displaced supercells: 2 s on 4 vCPUs (AMD EPYC).", "r²SCAN+U single point, 96 runs (spin-polarised): from 16 s (48 atoms, 6 k-points) to 2.5 min (48 atoms, 2×2×2 k-mesh) on 16 vCPUs, summing to 66 min.", "r²SCAN+U single point, 26 runs (spin-polarised): from 36 s (36 atoms, 4 k-points) to 2.9 min (36 atoms, 6 k-points) on 4 vCPUs (Intel Xeon), summing to 31 min.", "PBEsol+U single point, 5 runs (12 atoms, spin-polarised): from 10 s (36 k-points, light settings) to 40 s (245 k-points) on 4 vCPUs (Intel Xeon), summing to 88 s.", "PBEsol+U search for the lowest filling of the orbitals, 2 runs (12 atoms, 16 k-points, spin-polarised, light settings): 9 to 43 s each on 4 vCPUs (Intel Xeon).", "PBEsol+U relaxation (12 atoms, 75 k-points, spin-polarised, 5 steps): 7 s on 16 vCPUs (AMD EPYC).", "PBEsol+U single point with band energies, 2 runs (12 atoms, 245 k-points, spin-polarised): 12 s (bands at 131 k-points) and 20 s (bands at 20 k-points) on 16 vCPUs.", "PBEsol+U DFPT permittivity and Born charges with their ground state (12 atoms, 75 k-points, spin-polarised): 1.8 min on 16 vCPUs (Intel Xeon).", "phono3py and FourPhonon, phonon Boltzmann transport with three-phonon scattering and randomly sampled four-phonon processes, after a fit of force constants to given forces (12 atoms, 770 three-phonon q-points): 23 min on 16 vCPUs (AMD EPYC).", "Together these used 27 vCPU-hours."]}}